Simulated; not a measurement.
{"formula": "NaBa4Ru3O12", "space_group": "P6_3mc", "property": "lattice thermal conductivity", "of": {"temperature_K": 300}, "method": {"name": "the phonons' Boltzmann equation with three-phonon, four-phonon and isotope scattering but none by spins, and wave-like tunnelling between branches, on forces from r²SCAN", "program": "The DFT code, phono3py 4.13 and FourPhonon 1.3, with our own scripts for the force constants", "known_error": "In our test of r²SCAN near 300 K on 44 crystals that are bonded in three dimensions, it lay typically 13% above single crystals' measured values and 50% above polycrystals', and one in ten was off by a factor of 2. None of those was a metal or a magnet, or held hydrogen."}, "notes": ["The conductivity is a mean over directions, for the perfect lattice as it is at 0 K, whether or not that survives to this temperature.", "The force constants were fitted to the forces in 36 randomly displaced supercells, with Born charges found by perturbation theory with PBEsol+U, on the crystal as relaxed in that, with a U of 3.5 eV on Ru.", "The forces are those of the antiferromagnetic state that was calculated, at 0 K. Heat that the spins carry is left out, and so is their scattering of phonons. That scattering would lower the lattice's part, above all where the spins are disordered. In our test at 300 K, MnF₂, MnO and MnTe, and NiO and Fe₂O₃ with a U, came out at 0.7 to 1.4 times their measured conductivities, but Cr₂O₃ at 3.4 times.", "The strongest bonds set the cubic forces' share, which says little of a loosely held atom.", "The carriers' medians are weighted by the heat that each mode carries, and that of the free path needn't be the product of the other two. These medians follow whichever modes still carry the heat, so more scattering can raise them.", "Branches are counted from the lowest at each wavevector.", "The phonons' mesh has 147 wavevectors, and a listed mode's share of the heat is that of all its equivalent wavevectors together. The modes nearest Γ also stand for the longer waves that the mesh misses, so their shares, and those of the lowest frequencies, depend on the mesh.", "Tunnelling between branches is in the conductivity, and is left out of the shares of the heat and of the medians.", "An element's sites are numbered in the order in which the structure lists them.", "The heat capacity and the diffusivity too are the vibrations' alone.", "Wavevectors q are in the reciprocal axes of the conventional cell.", "The remaining notes are on the crystal's structure and ground state.", "r²SCAN can choose the wrong magnetic order, or give one to a crystal that really has none."], "caution": "The crystal's structure or ground state is in some doubt; see the notes after the results.", "values": {"conductivity_W_per_m_K": 1.9, "conductivity_by_axis_W_per_m_K": {"a": 2.2, "b": 2.2, "c": 1.4}, "isotopically_pure_conductivity_W_per_m_K": 1.9, "conductivity_in_100_nm_grains_W_per_m_K": 1.5, "conductivity_by_axis_within_one_100_nm_grain_W_per_m_K": {"a": 1.7, "b": 1.7, "c": 1.1}, "frequency_below_which_heat_is_carried_in_100_nm_grains_cm-1": {"50%": 55, "90%": 166}, "percent_of_heat_by_the_lowest_three_branches_in_100_nm_grains": 36, "lattice_thermal_diffusivity_mm2_per_s": 0.8, "isochoric_heat_capacity_MJ_per_m3_K": 2.39, "heat_carriers": {"median_free_path_nm": 30, "median_speed_km_per_s": 2.5, "median_lifetime_ps": 8.7, "percent_of_heat_capacity_that_carries_half_the_heat": 0.42}, "frequency_below_which_heat_is_carried_cm-1": {"50%": 50, "90%": 145}, "percent_of_heat_by_frequency_cm-1": {"0 to 50": 54, "50 to 100": 28, "100 to 150": 9, "150 to 200": 3, "200 to 250": 1, "250 to 300": 1, "over 300": 4}, "percent_of_heat_by_branch": {"1": 17, "2": 17, "3": 4, "4": 17, "5": 17, "6": 1, "7 to 120": 26}, "modes_that_carry_the_most_heat": [{"branch": 4, "at": "q = (1/7, 0, 0)", "equivalent_wavevectors": 6, "frequency_cm-1": 50, "speed_km_per_s": 4.8, "lifetime_ps": 13, "percent_of_heat": 12.0}, {"branch": 5, "at": "q = (1/7, 0, 1/3)", "equivalent_wavevectors": 12, "frequency_cm-1": 55, "speed_km_per_s": 4.4, "lifetime_ps": 8.9, "percent_of_heat": 10.8}, {"branch": 1, "at": "q = (1/7, 0, 1/3)", "equivalent_wavevectors": 12, "frequency_cm-1": 32, "speed_km_per_s": 2.6, "lifetime_ps": 15, "percent_of_heat": 6.8}, {"branch": 2, "at": "q = (1/7, 0, 0)", "equivalent_wavevectors": 6, "frequency_cm-1": 28, "speed_km_per_s": 2.8, "lifetime_ps": 18, "percent_of_heat": 5.9}, {"branch": 2, "at": "q = (1/7, 0, 1/3)", "equivalent_wavevectors": 12, "frequency_cm-1": 32, "speed_km_per_s": 2.7, "lifetime_ps": 12, "percent_of_heat": 5.4}, {"branch": 5, "at": "q = (0, 0, 1/3)", "equivalent_wavevectors": 2, "frequency_cm-1": 30, "speed_km_per_s": 5.1, "lifetime_ps": 27, "percent_of_heat": 5.4}, {"branch": 1, "at": "q = (1/7, 0, 0)", "equivalent_wavevectors": 6, "frequency_cm-1": 26, "speed_km_per_s": 2.6, "lifetime_ps": 17, "percent_of_heat": 4.7}, {"branch": 4, "at": "q = (1/7, 0, 1/3)", "equivalent_wavevectors": 12, "frequency_cm-1": 42, "speed_km_per_s": 2.4, "lifetime_ps": 9.2, "percent_of_heat": 2.2}], "heat_capacity_weighted_anharmonic_linewidth_percent_of_frequency": 2.4, "cubic_forces_at_classical_thermal_displacements_percent_of_harmonic": 17, "four_phonon_percent_of_heat_carrying_phonons_scattering": 9, "tunnelling_percent_of_conductivity": 16}, "structure": {"cell": {"a": 5.802, "c": 19.269}, "sites": [["Na", "2b", "1/3", "2/3", -0.0012], ["Ba", "2a", 0, 0, 0.0562], ["Ba", "2b", "1/3", "2/3", 0.1851], ["Ba", "2b", "1/3", "2/3", 0.4371], ["Ba", "2b", "1/3", "2/3", 0.8118], ["Ru", "2a", 0, 0, 0.2372], ["Ru", "2a", 0, 0, 0.3766], ["Ru", "2b", "1/3", "2/3", 0.6211], ["O", "6c", 0.1501, 0.8499, 0.3031], ["O", "6c", 0.1568, 0.8432, 0.9279], ["O", "6c", 0.1646, 0.8354, 0.6834], ["O", "6c", 0.4868, 0.5132, 0.5675]], "relaxed_in": "r²SCAN", "starting_structure": "a measured one from the Crystallography Open Database"}, "ground_state": {"method": "r²SCAN", "program": "dft", "energy_above_hull_meV_per_atom": 0, "magnetic_order": "antiferromagnetic"}, "notes_on_the_results": {"notes": ["The conductivity would be 10% higher without four-phonon scattering, and 1% lower in the relaxation-time approximation.", "Our own correction for the longest sound waves, which phono3py's mesh samples poorly, gives 18% of the conductivity.", "The grains' walls are taken to scatter every phonon. The conductivity in grains includes 0.31 W/(m K) of tunnelling, which was calculated again with the walls' scattering added to the modes' widths. The values by axis within one grain include tunnelling.", "Tunnelling isn't calculated again for the mean values without four-phonon scattering and with one isotope of each element, but is held at 0.31 W/(m K).", "By the fitted force constants, the lowest optical mode at Γ is 36 cm⁻¹, moving the atoms mostly perpendicular to c, with 49% of its kinetic energy on Ba (19% on Ba1 and 17% on Ba3), 26% on O (12% on O3) and 23% on Ru (11% on Ru3); and the lowest mode of the waves that double the cell, at A, is 22 cm⁻¹, moving the atoms mostly perpendicular to c, with 52% of its kinetic energy on Ba (14% on Ba3 and 14% on Ba1), 27% on Ru and 19% on O. Under 40 cm⁻¹ the fit can be off by tens of cm⁻¹, and can hide a weak instability. A mode can be low because its atoms are heavy, so these shares needn't show which atom is held most loosely.", "A separate calculation of its harmonic spectrum, by frozen waves, found no imaginary mode at its own wavevectors.", "The remaining notes are on the crystal's structure and ground state.", "Without a U, the gap in r²SCAN of a compound with moments on an open d shell can be several times too narrow.", "The ground state leaves out spin–orbit coupling, which is strong on Ru, and can change or remove the moments, and with them the order and any gap."]}, "run_times": {"this_property": ["Drawing of randomly displaced supercells: 3 s on 4 vCPUs (AMD EPYC).", "r²SCAN single point, 40 runs (spin-polarised): from 36 s (120 atoms, 4 k-points) to 4.2 min (200 atoms, 8 k-points) on 16 vCPUs (AMD EPYC), summing to 63 min.", "PBEsol+U single point (40 atoms, 32 k-points, spin-polarised): 48 s on 4 vCPUs (AMD EPYC).", "PBEsol+U single point (40 atoms, 98 k-points, spin-polarised): 32 s on 16 vCPUs (AMD EPYC).", "PBEsol+U relaxation (40 atoms, 32 k-points, spin-polarised, 6 steps): 30 s on 16 vCPUs (AMD EPYC).", "PBEsol+U single point with band energies, 3 runs (40 atoms, 98 k-points, spin-polarised): from 72 s (bands at 30 k-points) to 99 s (bands at 53 k-points) on 16 vCPUs (AMD EPYC), summing to 4.1 min.", "PBEsol+U DFPT permittivity and Born charges with their ground state (40 atoms, 72 k-points, further k-points of its own for the field's response, spin-polarised): 3.3 min on 16 vCPUs (AMD EPYC).", "phono3py and FourPhonon, phonon Boltzmann transport with three-phonon scattering and randomly sampled four-phonon processes, after a fit of force constants to given forces (40 atoms, 147 three-phonon q-points): 7.0 min on 16 vCPUs (AMD EPYC).", "Together these used 21 vCPU-hours."]}}